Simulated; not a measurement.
{"formula": "Mn2CrO5", "space_group": "P2/c", "property": "effective masses", "method": {"name": "r²SCAN+U without spin–orbit coupling or phonons, as the bare bands' conductivity masses, averaged over each edge's carriers at 300 K", "program": "The DFT code and BoltzTraP2 26.3.1"}, "notes": ["A carrier's mass is the harmonic mean over directions.", "The distance to the next band is the least at one k-point, among the states within 0.1 eV of the edge.", "A density-of-states mass is that of one band with both spins which would hold as many carriers.", "The moments are held in their order, which a real crystal may have lost at 300 K. Another order, even of nearly the same energy, can halve or double a heavy mass.", "These masses can depend strongly on the U, and with the same U two codes differed by a quarter in one of our tests. Real carriers in such a crystal may hop as small polarons, which are left out.", "Coordinates of k are in the reciprocal axes of the conventional cell.", "The remaining notes are on the crystal's structure and ground state.", "In our tests on oxides, the gap in r²SCAN with a U missed measured ones by 0.5 eV on average, and was about as often too wide as too narrow.", "r²SCAN+U can choose the wrong magnetic order, or give one to a crystal that really has none."], "caution": "Some of these results are doubtful; see the notes after them.", "structure": {"cell": {"a": 6.985, "b": 4.961, "c": 9.827, "beta": 110.12}, "sites": [["Mn", "4g", 0.1504, 0.2308, 0.3867], ["Mn", "4g", 0.3388, 0.2359, 0.1282], ["Cr", "4g", 0.2528, 0.2719, 0.7538], ["O", "2e", 0, 0.524, 0.25], ["O", "2f", 0.5, 0.9273, 0.25], ["O", "4g", 0.1159, 0.0597, 0.1576], ["O", "4g", 0.2214, 0.4372, 0.5688], ["O", "4g", 0.2883, 0.096, 0.9441], ["O", "4g", 0.3861, 0.3794, 0.328]], "relaxed_in": "r²SCAN+U (U = 1.7 eV on Mn and 1 eV on Cr)", "starting_structure": "a calculated one from the Open Quantum Materials Database"}, "values": {"electron_mass_mₑ": 2.2, "electron_masses_by_direction_mₑ": {"at 16° from a": 1.2, "at 16° from the normal to the ab plane": 2.9, "along b": 5.2}, "electron_density_of_states_mass_mₑ": 2.2, "effective_density_of_conduction_states_at_300_K_per_cm3": 8.1e+19, "conduction_bottom_at": "near k = (0, 0.19, 0)", "distance_to_the_next_conduction_band_of_its_spin_eV": 0.02, "distance_to_the_conduction_bottom_of_the_other_spin_eV": 1.37, "hole_mass_mₑ": 4.3, "hole_masses_by_direction_mₑ": {"at 2° from [10−1]": 3.0, "at 22° from [101]": 4.1, "along b": 8.1}, "hole_density_of_states_mass_mₑ": 3.3, "effective_density_of_valence_states_at_300_K_per_cm3": 1.5e+20, "valence_top_at": "zone-boundary point k = (0.5, 0.5, 0)", "distance_to_the_next_valence_band_of_its_spin_eV": 0.02, "distance_to_the_valence_top_of_the_other_spin_eV": 1.68}, "ground_state": {"method": "r²SCAN+U", "program": "dft", "energy_above_hull_meV_per_atom": 42, "magnetic_order": "ferromagnetic"}, "notes_on_the_results": {"notes": ["The gap of these bands, 0.44 eV, is well under HSE06's, 1.74, but HSE06 can overstate the gaps of such compounds, so either may be the nearer.", "The real crystal may be a metal, without these band edges.", "The remaining notes are on the crystal's structure and ground state.", "The crystal's relaxation began in space group C2/c with 16 atoms in the primitive cell, and didn't keep that symmetry.", "The gap depends on the magnetic order: on the k-points of the final runs in r²SCAN+U, an order with opposed spins at +10.2 meV per Mn or Cr atom has a gap about 0.5 eV wider than the given order's."], "on_the_method": {"known_error": "We have no test on magnets or on bands as narrow as its holes', whose masses depend strongly on the functional and the U, and whose real carriers often hop as small polarons."}}, "run_times": {"this_property": ["r²SCAN+U single point with band energies, 8 runs (32 atoms, 120 k-points, spin-polarised): from 38 s (bands at 1 k-point) to 2.4 min (bands at 296 k-points) on 16 vCPUs (AMD EPYC), summing to 11 min.", "BoltzTraP2, band interpolation and Boltzmann transport (32 atoms, 10 bands, 572 irreducible k-points): 7 s on 4 vCPUs (Intel Xeon).", "Together these used 2.9 vCPU-hours."]}}